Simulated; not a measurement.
{"formula": "AgAuSe", "space_group": "Cmcm", "property": "band gap", "method": {"name": "HSE06, without phonons or spin–orbit coupling, but for the values that name the coupling", "program": "dft", "known_error": "In our tests on 80 compounds of Cu or Ag, HSE06 missed the measured gap by 0.35 eV on average, and was usually too narrow."}, "notes": ["HSE06's band edges were sought on its k-mesh, at points where the ground state's bands lie at or near their edges, and where its own levels pointed to a narrower gap. So a place that symmetry doesn't fix is usually taken from those bands, and is only rough.", "The change that spin–orbit coupling makes to the gap is from HSE06 made self-consistent with it.", "Coordinates of k are in the reciprocal axes of the conventional cell."], "structure": {"cell": {"a": 4.632, "b": 8.324, "c": 7.41}, "sites": [["Ag", "4c", 0, 0.4753, 0.25], ["Au", "4a", 0, 0, 0], ["Se", "4c", 0, 0.8076, 0.25]], "relaxed_in": "r²SCAN", "starting_structure": "a calculated one from the Alexandria database"}, "values": {"band_gap_eV": 1.15, "gap_type": "indirect, but nearly direct", "valence_top_at": "Γ", "conduction_bottom_at": "near k = (0, 0.14, 0)", "least_direct_gap_eV": 1.18, "least_direct_gap_at": "near k = (0, 0.11, 0)", "band_gap_with_spin_orbit_eV": 1.11, "least_direct_gap_with_spin_orbit_eV": 1.14}, "ground_state": {"method": "r²SCAN", "program": "dft", "energy_above_hull_meV_per_atom": 22, "band_gap_eV": 0.65, "band_gap_with_spin_orbit_eV": 0.62, "magnetic_order": "none"}, "notes_on_the_results": {"notes": ["At their nearest, the two edges' k-points lie 0.11 Å⁻¹ apart.", "The remaining notes are on the crystal's structure and ground state.", "Another structure of this formula, one from Alexandria in space group C2/m, lies 15 meV per atom below the crystal."]}, "run_times": {"this_property": ["HSE06 single point with band energies, 2 runs (6 atoms): 10 s (32 k-points, bands at 2 k-points) and 15 s (108 k-points, bands at 6 k-points) on 16 vCPUs (AMD EPYC).", "HSE06 single point (6 atoms, 108 k-points): 12 s on 16 vCPUs (AMD EPYC).", "HSE06+SOC single point with band energies (6 atoms, 32 k-points, bands at 2 k-points): 54 s on 16 vCPUs (AMD EPYC).", "Together these used 24 vCPU-minutes."]}}